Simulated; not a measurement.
{"fragment": "CH2CC", "formula": "C3H2", "face": "CoSi₂(111)", "about": "Part of a network of reactions for the thermal atomic layer deposition of CoSi2 on itself. The slab was cut from the crystal at rev-vdW-DF2's lattice (a = 5.349 Å), and is 10.7 Å thick, with its lowest 50% of atoms held and Si outermost. In rev-vdW-DF2 it had the lowest surface energy of 18 endings of 9 low-index faces that aren't polar, each in its smallest cell, at chemical potentials midway between those of the film's equilibria with its two neighbouring solids. In rev-vdW-DF2's tests of this slab with Cl, CO and an adatom, a finer k-mesh than the energies' moved an energy of adsorption by up to 0.02 eV (1.6%), a wider cell (where the site was the same) by 0.01 eV (1.2%), and more held layers by 0.09 eV (7.5%), where the percentages are of those energies' mean size.", "method": "Plane-wave PAW DFT. rev-vdW-DF2 made the structures and vibrations, from starts that learned potentials proposed, and r²SCAN+rVV10, optB88-vdW and RPBE are single points on those structures. optB88-vdW is close kin to rev-vdW-DF2, so their agreement shows little, and RPBE has no dispersion, so it binds large fragments too weakly. A star marks what is adsorbed. Each fragment is alone in its cell on a clean face, where a film that grows is crowded and rough. Energies are electronic, with no zero-point energy unless they say so. The slab is Co36Si72, with its lowest 54 atoms held, in a cell of 1.12 nm² by 27.5 Å, with a dipole correction. Its k-mesh is 2×2 shifted for structures and 3×3 shifted for energies, which are extrapolated from a Gaussian smearing of 0.2 eV. Each energy had a search for lower electronic states. rev-vdW-DF2's also tested for a magnet, and the other methods have spin only where it found one. Free molecules and solids were relaxed in rev-vdW-DF2 too, in cells and meshes of their own, and each method has one cutoff for them and the slab. Atoms count as bonded within 1.22 times the sum of their covalent radii plus 0.1 Å, and hollows of different stacking aren't told apart. Wavenumbers are with the slab held still, so by the reduced mass the stretch of a bond to one of its atoms is too low, by up to about half where that atom is much the lighter.", "search": "The learned potential PET-MAD relaxed 112 starts, which were made by docking it at random sites. It then tried 64 changes to the lowest. Another learned potential relaxed 144 more starts. DFT relaxed 2 of the proposed structures.", "known_errors": ["Against 9 binding energies of H, O and small molecules on Ru, Rh and Ir, derived from measurements, the mean absolute error was 0.33 eV (29% of the mean size) in rev-vdW-DF2, 0.49 (43%) in r²SCAN+rVV10, 0.33 (29%) in optB88-vdW and 0.29 (25%) in RPBE. In rev-vdW-DF2, all of them were too strong. RPBE's error is mostly that of NH₃ and two alkanes, which it binds too weakly or not at all. In rev-vdW-DF2, 7 differences between them of over 0.2 eV (0.61 on average) were 25% off, and 100% had the right sign. So rev-vdW-DF2 missed our pass mark (0.2 eV and 25%, with differences under 50% off and 85% right in sign). Trends between faces are barely tested. No measured case had a halogen, a precursor or a large ligand, or was on Mo or a compound.", "A random 75 early fragments were searched again, about three times as hard and from another seed. In rev-vdW-DF2 that found a state over 0.1 eV lower (3% of a mean formation energy) in 6 of them, by at most 0.8 eV. The larger ones among them had had about 50 to 65 starts on PET-MAD, where later ones have 112."], "first_starts_that_became_something_else_on_PET-MAD": {"cyclo[CCCH2]*": 1}, "formation_energy_eV": {"reaction": "3 CH4(g) → CH2CC* + 5 H2(g)", "rev-vdW-DF2": 4.45, "r²SCAN+rVV10": 4.68, "optB88-vdW": 4.44, "RPBE": 5.29, "range": "0.85 eV, 18% of their mean size (0.24 eV without RPBE)", "signs": "agree"}, "in_rev-vdW-DF2": {"bonded": "C to 1 Co and 1 Si (×2); C to 1 Si", "bonds_to_the_slab_Å": {"C1–Si(s)": [1.8], "C1–Co(s)": [2.12], "C2–Co(s)": [2.18], "C2–Si(s)": [2.37], "C3–Si(s)": [1.97]}, "own_bonds_Å": {"C1–C2": 1.26, "C2–C3": 1.43, "C3–H4": 1.1, "C3–H5": 1.1}, "bader_charge_e": -1.41, "bader_charges_e": {"C1": -0.75, "C2": -0.34, "C3": -0.46, "H4": 0.07, "H5": 0.07}, "work_function_eV": {"clean": 5.15, "with_it": 4.81}, "d_band_centre_of_the_bonded_atoms_when_clean_eV": -1.26, "largest_move_of_a_slab_atom_Å": 0.2, "poses_and_their_eV_above_it_on_the_structures_mesh": [["C to 1 Co and 1 Si (×2); C to 1 Si", 0.0], ["C to 2 Co and 2 Si; C to 1 Co and 1 Si; C to 1 Co", 0.11]], "structure_Å": "C1 0.00 0.00 1.33; C2 1.22 0.18 1.61; C3 2.58 -0.07 1.99; H4 3.17 0.83 2.23; H5 2.73 -0.87 2.72; Co(s) 0.87 0.68 -0.48; Si(s) -1.20 -0.47 0.06; Si(s) 2.91 -0.44 0.08"}, "run_times": ["a search for a fragment's poses with the learned potential PET-MAD (113 atoms): 823 s on 16 vCPUs (AMD EPYC).", "relaxations with a learned potential, and not DFT (113 atoms): 18 s on one shared H100.", "rev-vdW-DF2 relaxation of a slab, 3 runs (108 to 113 atoms): 32 to 103 s each on 16 vCPUs (AMD EPYC, Intel Xeon).", "rev-vdW-DF2 single point on a slab, with a search for lower electronic states, 3 runs (108 to 113 atoms): 19 to 618 s each on 16 vCPUs (AMD EPYC).", "r²SCAN+rVV10 single point on a slab, with a search for lower electronic states, 2 runs (108 to 113 atoms): 115 to 260 s each on 16 vCPUs (AMD EPYC).", "optB88-vdW single point on a slab, with a search for lower electronic states, 2 runs (108 to 113 atoms): 45 to 72 s each on 16 vCPUs (AMD EPYC).", "RPBE single point on a slab, with a search for lower electronic states, 2 runs (108 to 113 atoms): 34 to 67 s each on 16 vCPUs (AMD EPYC).", "rev-vdW-DF2 force constants of an adsorbate by finite differences in the DFT code (113 atoms): 715 s on 16 vCPUs (AMD EPYC)."]}